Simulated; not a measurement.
{"formula": "BaPtAuSb2", "space_group": "P2_1/m", "property": "Mössbauer parameters", "of": {"nucleus": "197Au"}, "method": {"name": "r²SCAN+rVV10", "program": "dft", "known_error": "Those of linear gold(I) were 11 to 38% too small, and those of square-planar gold(III) up to 1.9 mm/s off, most of all where the measured one is near zero."}, "notes": ["Spin–orbit coupling is left out, which can move the gradients at and beside Pt, Au and Sb. In our tests it moved some heavy elements' by next to nothing, and Bi's in Bi₂Se₃ by over half.", "The line was fitted to shifts from −1.47 to +2.45 mm/s, so one outside that range may be further off."], "structure": {"cell": {"a": 4.923, "b": 4.766, "c": 10.767, "beta": 91.54}, "sites": [["Ba", "2e", 0.2417, 0.25, 0.2419], ["Pt", "2e", 0.8165, 0.25, 0.0021], ["Au", "2e", 0.2536, 0.25, 0.6384], ["Sb", "2e", 0.303, 0.25, 0.893], ["Sb", "2e", 0.7495, 0.25, 0.5006]], "relaxed_in": "r²SCAN+rVV10", "starting_structure": "a calculated one from the Open Quantum Materials Database"}, "values": {"sites": {"Au": {"isomer_shift_mm_per_s": null, "quadrupole_splitting_mm_per_s": -0.63, "Vzz_1e21_V_per_m2": -5.5, "asymmetry": 0.74, "Vzz_axis": "towards a neighbouring Sb"}}}, "ground_state": {"method": "r²SCAN+rVV10", "program": "dft", "energy_above_hull_meV_per_atom": 95, "magnetic_order": "none"}, "notes_on_the_results": {"notes": ["The parameters are for atoms at rest. Velocities are for the γ ray of 77.3 keV. The splitting has the sign of eQVzz, for the ground level's tabulated quadrupole moment Q of +547 mb (Stone, IAEA, INDC(NDS)-0833, 2021).", "At Au the isomer shift comes out as +2.51 mm/s.", "By Löwdin's projections in the DFT code, Au's d orbitals hold 9.64 electrons, and dxy + dx²−y² − (dxz + dyz)/2 − dz² is 0.00, with z along the axis of Vzz. These counts move charge from anions to cations, so they compare only between sites with like neighbours, and to about 0.03 electron. A positive imbalance makes Vzz more positive, but uneven p orbitals, which aren't counted, often outweigh it.", "The isomer shift is against a source in Pt, from the density at the nucleus by a straight line that is fitted to the measured shifts of 12 sites. It misses those by nearly a fifth of their range, so the shift isn't given as a value."]}, "run_times": {"this_property": ["r²SCAN+rVV10 single point with electric field gradients (10 atoms, 1,584 k-points): 2.0 min on 16 vCPUs (Intel Xeon).", "r²SCAN+rVV10 single point with electric field gradients on a coarser k-mesh as a check (10 atoms, 770 k-points): 3.9 min on 4 vCPUs (Intel Xeon).", "r²SCAN+rVV10 single point (10 atoms, 360 k-points): 32 s on 16 vCPUs (Intel Xeon).", "Together these used 56 vCPU-minutes."]}}